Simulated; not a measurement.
{"formula": "MnNiCuZn", "space_group": "F-43m", "property": "plasma frequency and Fermi velocity", "method": {"name": "r²SCAN", "program": "The DFT code and BoltzTraP2 26.3.1", "known_error": "In our tests on 28 metals, its plasma frequencies missed the measured ones by 13% in the median and were mostly too high, most of all in the magnets Fe and FeSn, at 1.7 and 2.6 times the measured."}, "notes": ["BoltzTraP2 interpolated the bands from 145 irreducible k-points. The sums over the Fermi surface are at 300 K, without spin–orbit coupling. The plasma frequency is Drude's, unscreened. All electrons are taken to have one mean free path λ, which isn't calculated. Correlations that make electrons heavier are left out.", "These are the figures of the magnetic order that is given, and can change much with that order.", "The remaining notes are on the crystal's structure and ground state.", "r²SCAN can give a metal moments that are too large, or that the real one lacks, and can choose the wrong order."], "values": {"plasma_frequency_eV": 7.27, "rms_fermi_velocity_1e5_m_per_s": 7.15, "resistivity_times_mean_free_path_1e-16_ohm_m2": 7.31, "spin_polarisation_of_current_percent": 45}, "structure": {"cell": {"a": 5.816}, "sites": [["Mn", "4a", 0, 0, 0], ["Ni", "4c", 0.25, 0.25, 0.25], ["Cu", "4d", 0.75, 0.75, 0.75], ["Zn", "4b", 0.5, 0.5, 0.5]], "relaxed_in": "r²SCAN", "starting_structure": "a calculated one from the Alexandria database"}, "ground_state": {"method": "r²SCAN", "program": "dft", "energy_above_hull_meV_per_atom": 51, "magnetic_order": "ferromagnetic"}, "notes_on_the_results": {"notes": ["The mean plasma frequency is 6.18 eV for the majority spin and 3.82 eV for the minority spin, which add in squares. In these sums the two spins have 0.16 and 0.32 states per eV and atom, with root-mean-square velocities of 10.5 and 4.62 × 10⁵ m/s. With one relaxation time, the current's spin polarisation is 45%, in favour of the majority spin."]}, "run_times": {"this_property": ["r²SCAN single point with band energies, 3 runs (4 atoms, 16×16×16 k-mesh, spin-polarised): from 31 s (bands at 56 k-points) to 55 s (bands at 320 k-points) on 4 vCPUs (Intel Xeon), summing to 2.0 min.", "BoltzTraP2, band interpolation and Boltzmann transport, 2 runs (4 atoms, 6 bands): 11 s (56 irreducible k-points) and 13 s (145 irreducible k-points) on 4 vCPUs (AMD EPYC).", "Together these used 9.7 vCPU-minutes."]}}